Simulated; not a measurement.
{"series": "Guests put into the same voids of amorphous Ta₄₀W₃₅Si₂₅, in which only the guest changes", "guest": "Bi", "host": "amorphous Ta₄₀W₃₅Si₂₅", "what": "One extra Bi atom, put in turn into each cell's roomiest void and the roomiest that lies 4.5 Å or more from that, and the lowest way that was found out of the place in which it comes to rest. That can be the site of a host atom, which it has pushed away. These are single hops, often uphill or with neighbours moving too, and not a path across the film.", "method": "Plane-wave PAW DFT in our DFT code, in neutral cells at the host's own lattice, with a Gaussian smearing of 0.1 eV and no vibrational terms. r²SCAN relaxed the atoms to about 0.025 eV/Å, and ran climbing-image elastic bands to 0.06, at the one k-point (¼, ¼, ¼) and without the program's default test that a top has only one unstable direction. Its energies are single points with a search for lower electronic states, on a shifted 2×2×2 mesh, with a smooth cutoff centred on 510 eV, and are extrapolated to no smearing. PBEsol and RPBE have the same structures, scaled to the host's volume in that functional, with no relaxation or search of their own, so a very low barrier can come out negative. They start from r²SCAN's state, or for a foreign guest from V to Ni afresh, with a moment on it.", "search": "The learned potential PET-MAD-S 1.6 let the guest fall, up to six times, to any lower state that it found within 2 Å or behind a barrier under 0.3 eV. It then pulled it in up to 16 directions until it rested in a well 2 Å or more away, and relaxed up to six of those paths. r²SCAN ran up to four of the lowest. From r²SCAN's start, another learned potential then made bands to up to 32 points around the guest, and r²SCAN ran up to three of the lowest. Where r²SCAN met a lower start, both searches proposed again from there, for up to six rounds in all. r²SCAN's lowest band from the last start that moves the guest 1.8 Å or more is given, with any that ends in a well preferred.", "definitions": "The solution energy is the cell's with the guest, less the host's and that of an atom of the guest's element. Where the host relaxed to a lower state once the guest was taken out, that state is the reference (host_settled_by_eV). The barrier is the path's top over its start, and the top over the element is the sum of those two. Any settling of the glass along the path counts in its top and end. An element's reference is its crystal, relaxed in each functional: rhombohedral Bi. A rate is (kT/h) exp(−barrier/kT), with that prefactor assumed, for a guest that is already at the start. It ignores the hop back, and so is no rate of diffusion. Neighbours lie within 0.45 Å of the sum of the two covalent radii. Charges and volumes are Bader's, and are null where the program warned of unstable basins at or beside the guest, and for Be, whose charges proved erratic. Moments are Hirshfeld's, and in a host that is otherwise no magnet a small one on the cell alone may be an artefact. atoms_near lists those within 3.6 Å of the guest, by their x, y and z from it in Å. band is at the one k-point, and gives each image's distance of the guest from its start in Å, and its energy in eV. Of the other bands, an unfinished one was usually stopped as too high, so its top is no saddle, and one to no well ends under 0.05 eV below its top. band's_warnings are the program's own codes. estimated_change_at_a_relaxed_volume_eV comes from the pressures and the bulk modulus, and isn't included in any value.", "lab_check": "This missed its check. It rests on three loose measurements of Cu's activation energy, with a mark of 25% on average. The last probably includes the energy of solution, and our mean top over the element is 58% under it. We found no value that we could use for amorphous Ta–N, Ta–Si–N, Ti–Si–N, W–N or a carbide. In 32 scored cases in metallic glasses the same barrier was on average 53% off, and too low in all. So these single hops' barriers and rates shouldn't be taken for those of long-range diffusion. No solution energy was checked.", "known_errors": "Sites differ, so in nitrides and carbides a case's mean solution energy has a standard error of about 0.24 eV (34% of its typical size), and its mean barrier one of 0.23 eV (18%). In other hosts those are 0.16 eV (26%) and 0.18 eV (16%). A missed path leaves a barrier too high, and a missed site leaves a solution energy too high and usually its barrier too low. A settling of the glass that no run exposed counts as binding, and leaves a solution energy too low. The later rounds of the search lowered the first round's top by over 0.1 eV in 161 of 791 voids. In 5% of hops the motion across the top is chiefly the host's, so the barrier of the guest's own step may differ. In 15 cases, a search twice as hard from another seed moved 90 solution energies by a mean of 0.24 eV (31% of their mean size): 22 down and 14 up by over 0.1 eV, and at worst by 2.0. It moved 88 barriers by a mean of 0.29 eV (22% of their mean size): 22 down and 24 up by over 0.1 eV, and at worst by 2.5. It moved those 15 cases' mean barriers by a mean of 0.16 eV (12% of their mean size). Going from the one k-point to the mesh moved 1309 barriers of voids and vacancies by a mean of 0.05 eV (5% of their mean size), and a 3×3×3 mesh then moved 16 voids' barriers by a mean of 0.02 eV (1% of their mean size). VASP's r²SCAN, on the same structures, differed from 23 barriers by a mean of 0.005 eV (0.5% of their mean size). The test of a top's order left 13 voids' barriers unchanged, 12 of them in metallic glasses. Three more, in trial cells of nitrides, gave no comparison, as the repeat found a lower start. No larger cell was tried.", "the_host": {"cells": "3 periodic cells with no surface, chosen from four or five for a low energy and no strong Bragg peak, though so small a cell can be partly ordered or demixed. Learned potentials quenched them from the melt (NEP89, under 1 GPa, at about 4 and 60 K/ps). The learned PET-MAD-S 1.6 annealed each briefly and kept whichever of 570 or more local disturbances, swaps of unlike atoms among them, lowered it, and r²SCAN relaxed it to about zero stress. Such a glass can still settle further, and a deposited film can be more porous, less pure or crystalline.", "atoms_in_a_cell": {"Si": 25, "Ta": 40, "W": 35}, "in_r²SCAN_without_spin": {"density_g_cm3": 14.7, "one_cell's_rough_bulk_modulus_GPa": 240, "states_at_the_Fermi_level_per_eV_and_atom": 0.52, "mean_Bader_charges_e": {"Si": -0.92, "Ta": 0.78, "W": -0.23}}}, "over_the_voids": {"top_over_the_element_eV": {"count": 6, "mean": {"r²SCAN": 4.92, "PBEsol": 4.52, "RPBE": 4.7}, "r²SCAN's_range": [4.31, 5.87], "r²SCAN's_standard_error": 0.22, "methods'_agreement_beyond_0.05_eV": {"on_each_member's_sign": {"agree": 6, "disagree": 0}, "on_each_pair's_order": {"agree": 14, "disagree": 0, "too_close_to_tell": 1}}}}, "voids": [{"cell": 1, "took_the_site_of_a_host_atom": "Si", "top_over_the_element_eV": {"r²SCAN": 5.0, "PBEsol": 4.67, "RPBE": 4.76}, "in_r²SCAN": {"start's_distance_from_the_void_Å": 1.5, "at_the_start": {"neighbours": {"Si": {"count": 2, "shortest_Å": 2.68, "mean_Å": 2.85}, "Ta": {"count": 5, "shortest_Å": 2.74, "mean_Å": 2.97}, "W": {"count": 2, "shortest_Å": 2.74, "mean_Å": 2.81}}, "charge_e": -0.34, "volume_Å³": 22.3, "moment_μB": 0.0, "atoms_near": "Si -2.35 -1.29 0.03; Ta 2.47 0.74 0.90; W -2.48 1.15 -0.15; Ta 1.51 -0.19 -2.29; Ta -0.53 0.13 2.81; W -0.70 1.78 -2.16; Si -0.52 -2.43 1.71; Ta -1.93 -0.71 -2.41; Si 1.78 -2.49 -1.06; Si 1.12 3.06 0.12; Ta -0.74 -3.18 -0.76"}, "host_atoms_displaced_over_1_Å_at_the_start": {"Si": 1}, "rise_in_the_cell's_pressure_on_insertion_GPa": 4.04, "estimated_change_at_a_relaxed_volume_eV": {"solution_energy": -0.34, "barrier": -0.11}, "at_the_top": {"neighbours": {"Si": {"count": 2, "shortest_Å": 2.69, "mean_Å": 2.76}, "Ta": {"count": 4, "shortest_Å": 2.65, "mean_Å": 3.14}, "W": {"count": 5, "shortest_Å": 2.68, "mean_Å": 3.23}}, "charge_e": -0.01, "volume_Å³": 22.6, "moment_μB": 0.0, "atoms_near": "Ta -0.47 2.60 0.07; W 1.75 -1.53 1.32; Si -0.52 -2.60 0.48; Si -2.00 -0.14 -1.99; Ta 2.39 1.84 -0.96; W 2.11 1.08 2.16; Ta -2.18 -1.25 2.07; W 0.02 0.04 3.32; Si 3.14 -0.93 -0.71; W -2.86 -1.77 -0.42; Ta -0.64 -2.21 -2.63; W -3.43 0.88 -0.05"}, "moving_most_across_the_top": "the guest", "at_the_end": {"neighbours": {"Si": {"count": 1, "shortest_Å": 3.01, "mean_Å": 3.01}, "Ta": {"count": 4, "shortest_Å": 2.66, "mean_Å": 3.03}, "W": {"count": 6, "shortest_Å": 2.76, "mean_Å": 2.98}}, "charge_e": -0.31, "volume_Å³": 22.0, "moment_μB": 0.0}, "jump_Å": 3.05, "neighbours_left_behind": 6, "other_atoms_that_moved_over_1_Å": ["Ta 2.2", "Ta 1.5", "Si 1.1"], "band": [[0.0, 0.0], [0.2, 0.23], [0.4], [1.0, 1.21], [1.4, 1.47], [1.7, 1.98], [2.3, 2.35], [2.7, 2.29], [2.8, 2.06], [2.9, 1.82], [3.0, 1.58]], "other_bands'_tops_eV": ["3.13", "3.80 (unfinished)"], "moved_with_spin": false, "rise_in_the_cell's_pressure_from_start_to_top_GPa": 0.6}}, {"cell": 1, "took_the_site_of_a_host_atom": "Si", "doubts": ["Some of these results are doubtful; see the notes after them."], "top_over_the_element_eV": {"r²SCAN": 5.87, "PBEsol": 5.48, "RPBE": 5.67}, "in_r²SCAN": {"start's_distance_from_the_void_Å": 2.2, "at_the_start": {"neighbours": {"Si": {"count": 2, "shortest_Å": 2.87, "mean_Å": 2.91}, "Ta": {"count": 5, "shortest_Å": 2.73, "mean_Å": 3.0}, "W": {"count": 4, "shortest_Å": 2.75, "mean_Å": 2.94}}, "charge_e": -0.37, "volume_Å³": 21.8, "moment_μB": 0.0, "atoms_near": "Ta -0.51 2.56 -0.81; W -1.80 -0.73 1.95; W 1.04 0.87 -2.40; Ta 1.62 -2.12 0.81; Si 1.07 -0.25 2.65; Ta -1.50 -2.45 -0.51; Si -1.08 -0.79 -2.62; W 2.92 -0.28 -0.65; W -1.05 1.79 2.48; Ta 2.31 2.29 0.02; Ta 1.02 -2.32 -2.13"}, "host_atoms_displaced_over_1_Å_at_the_start": {"Si": 1}, "rise_in_the_cell's_pressure_on_insertion_GPa": 3.58, "estimated_change_at_a_relaxed_volume_eV": {"solution_energy": -0.27, "barrier": -0.1}, "at_the_top": {"neighbours": {"Si": {"count": 2, "shortest_Å": 2.71, "mean_Å": 2.75}, "Ta": {"count": 6, "shortest_Å": 2.98, "mean_Å": 3.23}, "W": {"count": 4, "shortest_Å": 2.71, "mean_Å": 2.82}}, "charge_e": -0.35, "volume_Å³": 21.6, "moment_μB": 0.0, "atoms_near": "Si 0.48 0.02 -2.67; W -2.14 -0.90 -1.40; W 0.11 2.59 0.94; Si 2.61 0.16 0.93; W 0.95 -0.44 2.63; Ta -1.46 -1.81 1.86; W -1.73 1.25 2.11; Ta 0.91 -2.88 0.36; Ta -2.16 1.98 -0.95; Ta 2.55 -1.26 -1.20; Ta -0.25 -2.35 -2.67; Si -1.52 -3.21 -0.44"}, "moving_most_across_the_top": "Si, 2.7 Å from the guest", "at_the_end": {"neighbours": {"Si": {"count": 2, "shortest_Å": 2.68, "mean_Å": 2.76}, "Ta": {"count": 6, "shortest_Å": 2.95, "mean_Å": 3.19}, "W": {"count": 4, "shortest_Å": 2.7, "mean_Å": 2.92}}, "charge_e": -0.26, "volume_Å³": 21.8, "moment_μB": 0.0}, "jump_Å": 2.07, "neighbours_left_behind": 5, "other_atoms_that_moved_over_1_Å": ["Si 4.0", "W 2.4"], "band": [[0.0, 0.0], [0.1, 0.45], [0.2, 1.83], [0.3, 2.23], [0.5, 2.11], [1.3, 2.35], [1.9, 2.52], [2.2, 2.88], [2.4, 3.47], [2.2, 2.58], [2.1, 1.95]], "other_bands'_tops_eV": ["4.47 (unfinished)"], "proposed_paths_that_gave_no_band": 1, "moved_with_spin": false, "rise_in_the_cell's_pressure_from_start_to_top_GPa": 0.64}, "notes_on_the_results": {"doubts": ["The motion across the top is chiefly that of other atoms, so the barrier of the hopping atom's own step may differ."]}}, {"cell": 2, "took_the_site_of_a_host_atom": "Si", "top_over_the_element_eV": {"r²SCAN": 4.9, "PBEsol": 4.54, "RPBE": 4.68}, "in_r²SCAN": {"start's_distance_from_the_void_Å": 1.7, "at_the_start": {"neighbours": {"Si": {"count": 1, "shortest_Å": 2.84, "mean_Å": 2.84}, "Ta": {"count": 5, "shortest_Å": 2.69, "mean_Å": 2.98}, "W": {"count": 5, "shortest_Å": 2.79, "mean_Å": 2.91}}, "charge_e": -0.48, "volume_Å³": 20.9, "moment_μB": 0.0, "atoms_near": "Ta 2.53 -0.83 -0.40; Ta -2.64 0.39 0.50; Ta -0.98 -2.37 -0.96; W 1.78 2.11 -0.36; W -0.76 0.19 2.68; W -0.28 2.49 1.29; Si 0.83 1.10 -2.49; W 1.92 0.81 2.23; W -0.96 2.60 -1.37; Ta -1.84 0.29 -2.64; Si -1.19 -2.38 1.93; Ta 1.06 -1.18 -3.17"}, "host_atoms_displaced_over_1_Å_at_the_start": {"Si": 1, "Ta": 1}, "rise_in_the_cell's_pressure_on_insertion_GPa": 4.14, "estimated_change_at_a_relaxed_volume_eV": {"solution_energy": -0.36, "barrier": 0.0}, "at_the_top": {"neighbours": {"Si": {"count": 2, "shortest_Å": 2.91, "mean_Å": 2.92}, "Ta": {"count": 5, "shortest_Å": 2.73, "mean_Å": 2.85}, "W": {"count": 3, "shortest_Å": 2.63, "mean_Å": 2.91}}, "charge_e": -0.54, "volume_Å³": 21.5, "moment_μB": 0.0, "atoms_near": "W -0.71 0.99 2.33; Ta -1.21 -1.18 -2.14; Ta 2.29 0.31 -1.52; W 1.92 1.81 1.12; Ta 1.11 -1.09 2.44; Ta 0.75 -2.78 -0.37; Si -1.54 -1.38 2.05; Si -0.16 1.53 -2.50; Ta -2.57 1.43 -0.22; W -0.37 3.19 0.47; Si 1.23 -1.88 -2.74; W 1.59 2.94 -1.30"}, "moving_most_across_the_top": "Si, 2.9 Å from the guest", "at_the_end": {"neighbours": {"Si": {"count": 1, "shortest_Å": 2.77, "mean_Å": 2.77}, "Ta": {"count": 7, "shortest_Å": 2.78, "mean_Å": 3.01}, "W": {"count": 3, "shortest_Å": 2.76, "mean_Å": 2.92}}, "charge_e": -0.54, "volume_Å³": 22.2, "moment_μB": 0.0}, "jump_Å": 2.78, "neighbours_left_behind": 8, "other_atoms_that_moved_over_1_Å": ["Si 2.5", "Si 2.4", "Ta 1.7", "Ta 1.2", "W 1.1", "Si 1.0"], "band": [[0.0, 0.0], [0.1, 0.27], [0.2, 0.36], [0.2, 0.27], [0.5, 0.43], [0.8, 0.45], [1.1, 0.5], [1.3], [1.7, 0.38], [2.2, 0.04], [2.8, -0.3]], "other_bands'_tops_eV": ["0.85", "0.85 (unfinished)", "0.94 (unfinished)", "4.02 (unfinished)", "4.03 (unfinished)"], "moved_with_spin": false, "rise_in_the_cell's_pressure_from_start_to_top_GPa": -0.01}}, {"cell": 2, "took_the_site_of_a_host_atom": "Si", "doubts": ["Some of these results are doubtful; see the notes after them."], "top_over_the_element_eV": {"r²SCAN": 4.94, "PBEsol": 4.62, "RPBE": 4.7}, "in_r²SCAN": {"start's_distance_from_the_void_Å": 1.3, "at_the_start": {"neighbours": {"Si": {"count": 1, "shortest_Å": 2.7, "mean_Å": 2.7}, "Ta": {"count": 7, "shortest_Å": 2.76, "mean_Å": 2.96}, "W": {"count": 2, "shortest_Å": 2.73, "mean_Å": 3.13}}, "charge_e": -0.65, "volume_Å³": 23.3, "moment_μB": 0.0, "atoms_near": "Si 0.69 -0.98 -2.42; W 0.42 2.39 1.26; Ta 0.93 -0.59 2.53; Ta -1.50 -2.25 0.89; Ta -2.37 1.41 -0.83; Ta 2.68 0.45 -1.22; Ta -1.85 -1.25 -1.98; Ta 0.20 1.52 -2.65; Ta 2.14 -2.37 0.54; W 0.24 -3.21 -1.45"}, "host_atoms_displaced_over_1_Å_at_the_start": {"Si": 1}, "rise_in_the_cell's_pressure_on_insertion_GPa": 3.64, "estimated_change_at_a_relaxed_volume_eV": {"solution_energy": -0.28, "barrier": -0.17}, "at_the_top": {"neighbours": {"Si": {"count": 1, "shortest_Å": 2.79, "mean_Å": 2.79}, "Ta": {"count": 8, "shortest_Å": 2.74, "mean_Å": 3.08}, "W": {"count": 1, "shortest_Å": 2.79, "mean_Å": 2.79}}, "charge_e": -0.53, "volume_Å³": 23.8, "moment_μB": 0.0, "atoms_near": "Ta 0.75 -0.91 2.48; Si 0.55 -1.28 -2.42; W -1.05 2.18 1.39; Ta -2.46 1.17 -0.91; Ta 2.58 0.14 -1.37; Ta 0.06 1.22 -2.74; Ta -1.46 -2.59 0.81; Ta -1.96 -1.50 -2.00; Si -0.51 3.14 -0.99; Ta 1.98 -2.66 0.48; Ta -2.57 0.00 2.40; Si 3.20 -0.45 1.41"}, "moving_most_across_the_top": "Ta, 4.1 Å from the guest", "at_the_end": {"neighbours": {"Si": {"count": 2, "shortest_Å": 2.76, "mean_Å": 2.79}, "Ta": {"count": 6, "shortest_Å": 2.69, "mean_Å": 3.08}, "W": {"count": 2, "shortest_Å": 2.71, "mean_Å": 2.74}}, "charge_e": -0.29, "volume_Å³": 21.5, "moment_μB": 0.0}, "jump_Å": 2.11, "neighbours_left_behind": 6, "other_atoms_that_moved_over_1_Å": ["W 2.2", "Si 2.1", "Si 1.6", "Ta 1.4"], "band": [[0.0, 0.0], [0.1, 0.24], [0.2, 0.5], [0.2, 0.64], [0.2, 0.7], [0.3, 1.03], [0.3, 1.23], [0.5, 1.13], [1.2, 1.2], [1.9, 0.89], [2.1, 0.64]], "other_bands'_tops_eV": ["1.37", "2.71 (unfinished)"], "moved_with_spin": false, "rise_in_the_cell's_pressure_from_start_to_top_GPa": 0.97}, "notes_on_the_results": {"doubts": ["The motion across the top is chiefly that of other atoms, so the barrier of the hopping atom's own step may differ."]}}, {"cell": 3, "doubts": ["Some of these results are doubtful; see the notes after them."], "top_over_the_element_eV": {"r²SCAN": 4.31, "PBEsol": 3.77, "RPBE": 4.06}, "host_settled_by_eV": {"r²SCAN": 0.33}, "in_r²SCAN": {"start's_distance_from_the_void_Å": 1.2, "at_the_start": {"neighbours": {"Si": {"count": 2, "shortest_Å": 2.8, "mean_Å": 2.91}, "Ta": {"count": 5, "shortest_Å": 2.74, "mean_Å": 2.87}, "W": {"count": 2, "shortest_Å": 3.01, "mean_Å": 3.16}}, "charge_e": -0.51, "volume_Å³": 23.3, "moment_μB": 0.0, "atoms_near": "Ta 1.30 1.43 -1.95; Ta -2.64 0.73 0.35; Ta 0.46 -1.66 2.18; Si 1.22 2.45 0.61; Ta 0.34 -2.76 -0.70; W 2.84 -0.93 0.35; Si -2.23 -1.46 -1.41; Si -1.21 2.75 -0.97; Ta -0.36 1.68 2.67; W -1.69 1.02 -2.67; Si 1.93 0.46 2.72"}, "host_atoms_displaced_over_1_Å_at_the_start": {"Ta": 1}, "rise_in_the_cell's_pressure_on_insertion_GPa": 3.36, "estimated_change_at_a_relaxed_volume_eV": {"solution_energy": -0.29, "barrier": -0.03}, "at_the_top": {"neighbours": {"Si": {"count": 2, "shortest_Å": 2.72, "mean_Å": 2.82}, "Ta": {"count": 5, "shortest_Å": 2.76, "mean_Å": 3.0}, "W": {"count": 4, "shortest_Å": 2.76, "mean_Å": 3.06}}, "charge_e": -0.25, "volume_Å³": 22.1, "moment_μB": 0.0, "atoms_near": "Si 1.22 -0.59 -2.35; W 2.18 1.01 1.36; Ta -2.11 -1.76 0.27; Ta 0.22 2.81 -0.48; Si -2.80 0.66 -0.56; Ta -0.34 0.41 2.88; W -1.63 -0.93 -2.36; Ta 2.63 -1.52 -0.44; W 1.73 -1.41 2.20; W 2.79 1.19 -1.35; Ta -0.22 1.56 -3.00"}, "moving_most_across_the_top": "the guest", "at_the_end": {"neighbours": {"Si": {"count": 1, "shortest_Å": 2.77, "mean_Å": 2.77}, "Ta": {"count": 4, "shortest_Å": 2.71, "mean_Å": 2.9}, "W": {"count": 6, "shortest_Å": 2.82, "mean_Å": 3.07}}, "charge_e": -0.32, "volume_Å³": 21.4, "moment_μB": 0.0}, "jump_Å": 2.81, "neighbours_left_behind": 5, "other_atoms_that_moved_over_1_Å": ["Ta 2.3", "Ta 2.2", "Si 2.1", "Ta 1.3"], "band": [[0.0, 0.0], [0.3, 0.05], [0.9, 0.14], [1.4, 0.47], [1.5, 1.01], [1.5, 1.05], [1.5, 1.15], [1.5, 1.15], [1.8, 1.3], [2.3, 1.38], [2.8, 1.22]], "other_bands'_tops_eV": ["2.55 (unfinished)"], "moved_with_spin": false, "rise_in_the_cell's_pressure_from_start_to_top_GPa": 0.18}, "notes_on_the_results": {"doubts": ["The host settled by 0.3 eV around this guest, so its cell is no longer quite the one that other guests met."]}}, {"cell": 3, "top_over_the_element_eV": {"r²SCAN": 4.5, "PBEsol": 4.03, "RPBE": 4.36}, "in_r²SCAN": {"start's_distance_from_the_void_Å": 0.6, "at_the_start": {"neighbours": {"Si": {"count": 2, "shortest_Å": 2.67, "mean_Å": 2.8}, "Ta": {"count": 5, "shortest_Å": 2.65, "mean_Å": 2.93}, "W": {"count": 3, "shortest_Å": 2.73, "mean_Å": 2.96}}, "charge_e": -0.43, "volume_Å³": 20.9, "moment_μB": 0.0, "atoms_near": "Ta -1.18 -0.43 2.33; Si 1.66 -0.58 -2.01; Ta 0.17 1.70 -2.06; W -1.31 -1.05 -2.16; W -0.82 2.50 0.96; Si 1.35 -0.26 2.58; Ta 2.02 -2.05 0.69; Ta -0.81 -2.98 -0.03; Si 1.66 2.03 1.66; Si -2.83 -1.29 0.03; Ta -3.05 1.16 -0.09; W 2.86 1.47 -0.92"}, "host_atoms_displaced_over_1_Å_at_the_start": {"Si": 1}, "rise_in_the_cell's_pressure_on_insertion_GPa": 3.46, "estimated_change_at_a_relaxed_volume_eV": {"solution_energy": -0.26, "barrier": -0.06}, "at_the_top": {"neighbours": {"Si": {"count": 2, "shortest_Å": 2.92, "mean_Å": 2.97}, "Ta": {"count": 5, "shortest_Å": 2.66, "mean_Å": 2.94}, "W": {"count": 3, "shortest_Å": 2.74, "mean_Å": 2.94}}, "charge_e": -0.49, "volume_Å³": 21.7, "moment_μB": 0.0, "atoms_near": "Ta -0.06 1.79 -1.96; W -1.65 -0.97 -1.96; Ta -1.29 -0.36 2.39; Ta 1.87 -1.97 0.86; Si 2.04 -0.95 -1.86; W -0.97 2.54 1.12; Si 1.23 -0.22 2.76; Ta -1.03 -2.92 0.16; Si 1.50 2.07 1.80; W 2.68 1.51 -0.71; Si -2.97 -1.22 0.27; Ta -3.10 1.24 0.03"}, "moving_most_across_the_top": "Si, 2.9 Å from the guest", "at_the_end": {"neighbours": {"Si": {"count": 1, "shortest_Å": 2.87, "mean_Å": 2.87}, "Ta": {"count": 6, "shortest_Å": 2.75, "mean_Å": 3.05}, "W": {"count": 3, "shortest_Å": 2.83, "mean_Å": 2.85}}, "charge_e": -0.49, "volume_Å³": 22.5, "moment_μB": 0.0}, "jump_Å": 2.09, "neighbours_left_behind": 4, "other_atoms_that_moved_over_1_Å": ["Si 2.6"], "band": [[0.0, 0.0], [0.1, 0.13], [0.3, 0.4], [0.3, 0.34], [0.5, 0.01], [0.8, -0.2], [1.1, -0.22], [1.5, -0.4], [1.8, -0.65], [2.0, -0.82], [2.1, -0.89]], "other_bands'_tops_eV": ["0.40", "1.45 (unfinished)", "1.58 (unfinished)"], "moved_with_spin": false, "rise_in_the_cell's_pressure_from_start_to_top_GPa": 0.39}}], "run_times": ["a search for paths on the learned potential PET-MAD-S 1.6 (101 atoms): 4,010 s on 16 vCPUs (Intel Xeon).", "r²SCAN relaxations and elastic bands in our DFT code, for a guest in a void, 11 runs (101 atoms): 30 to 108 s each on one H100.", "searches for saddles and their ends with a learned potential, and not DFT, 6 runs (101 atoms): 9 to 57 s each on one shared H100.", "searches for lower electronic states, and single points in r²SCAN, PBEsol and RPBE, in our DFT code, 8 runs (100 to 101 atoms): 45 to 132 s each on one H100.", "r²SCAN relaxation of an element's crystal in our DFT code (2 atoms): 18 s on 8 vCPUs (AMD EPYC).", "PBEsol relaxation of an element's crystal in our DFT code (2 atoms): 12 s on 8 vCPUs (AMD EPYC).", "RPBE relaxation of an element's crystal in our DFT code (2 atoms): 13 s on 8 vCPUs (AMD EPYC).", "searches for lower electronic states, and single points in r²SCAN, PBEsol and RPBE, in our DFT code, 2 runs (100 atoms): 38 to 43 s each on one H200."]}